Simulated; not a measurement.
{"formula": "Tl2Sr2NpO6", "space_group": "C2/m", "property": "band gap", "method": {"name": "HSE06, without phonons or spin–orbit coupling", "program": "dft", "known_error": "We have no test on such magnets, and in our tests on four magnetic dioxides of actinides HSE06 missed the measured gap by 0.3 eV on average."}, "notes": ["The least direct gap is taken within one spin.", "HSE06's band edges were sought on its k-mesh, at points where the ground state's bands lie at or near their edges, and where its own levels pointed to a narrower gap. So a place that symmetry doesn't fix is usually taken from those bands, and is only rough.", "Spin–orbit coupling, which is left out, splits a partly filled f shell, and may change this gap markedly.", "Coordinates of k are in the reciprocal axes of the conventional cell.", "The remaining notes are on the crystal's structure and ground state.", "A partly filled 5f shell has several states in r²SCAN, and a calculation can end in one that is up to 0.1 eV per atom above the lowest, with another gap and another ranking of the magnetic orders.", "The ground state's moments on neptunium are the spins alone, without the orbital moments that spin–orbit coupling brings. The real moments on neptunium, and their order, may be quite different, or they may vanish.", "r²SCAN puts the filled 5f levels of neptunium too high and the empty ones too low, so the real gap may be much wider than r²SCAN's, as it was by 1.5 to 2 eV in our tests of three dioxides.", "r²SCAN can choose the wrong magnetic order, or give one to a crystal that really has none."], "caution": "The crystal's structure or ground state is in some doubt; see the notes after the results.", "structure": {"cell": {"a": 6.358, "b": 10.729, "c": 6.602, "beta": 107.34}, "sites": [["Tl", "4g", 0, 0.1623, 0], ["Sr", "4h", 0, 0.3368, 0.5], ["Np", "2c", 0, 0, 0.5], ["O", "4i", 0.2131, 0, 0.3029], ["O", "8j", 0.193, 0.141, 0.6657]], "relaxed_in": "r²SCAN", "starting_structure": "a calculated one from the Alexandria database"}, "values": {"band_gap_eV": 3.27, "gap_type": "indirect", "valence_top_at": "Γ", "conduction_bottom_at": "near k = (0.33, 1, 0)", "least_direct_gap_eV": 3.55, "least_direct_gap_at": "Γ", "band_gap_with_spin_orbit_eV": null}, "ground_state": {"method": "r²SCAN", "program": "dft", "energy_above_hull_meV_per_atom": 85, "band_gap_eV": 2.1, "band_gap_with_spin_orbit_eV": 1.86, "magnetic_order": "ferromagnetic", "kind_of_order_is_decided_in_this_method": false}, "notes_on_the_results": {"notes": ["Both edges belong to the majority spin.", "HSE06 with spin–orbit coupling isn't set up here for magnets. The change that the coupling makes in r²SCAN would leave a gap of 3.02 eV, but what it does to this partly filled shell there needn't hold in HSE06.", "The remaining notes are on the crystal's structure and ground state.", "The magnetic order is undecided, since the lowest states are too close to rank with confidence."]}, "run_times": {"this_property": ["HSE06 single point with band energies, 2 runs (11 atoms, 36 k-points, bands at 4 k-points, spin-polarised): 2.3 to 2.5 min each on 16 vCPUs (Intel Xeon).", "PBEsol+U single point, 2 runs (11 atoms, 18 k-points, spin-polarised): 10 to 29 s each on 4 vCPUs (Intel Xeon).", "PBEsol+U search for the lowest filling of the orbitals (11 atoms, 18 k-points, spin-polarised, light settings): 4.0 min on 4 vCPUs (Intel Xeon).", "Together these used 96 vCPU-minutes."]}}